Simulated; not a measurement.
{"formula": "YCoZn2", "space_group": "Cmcm", "property": "magnetic moments under pressure", "method": {"name": "r²SCAN, from cells of slightly less and more volume with the shape and atoms relaxed, at 0 K", "program": "dft", "known_error": "In our tests of r²SCAN on three strongly magnetic metals, the net moment's fall with pressure was within 12% of the measured one in two of them, but three times too small in YFe₂, and in 29 crystals whose d ln m/d ln V was 1 or more, another meta-GGA found no magnetic order in half, and typically differed by a factor of two in the rest."}, "notes": ["The remaining notes are on the crystal's structure and ground state.", "r²SCAN puts the magnetic metals Cr, Fe and Co too low in energy beside many of their compounds, so one that has been made can seem unstable, most of all where that element is among its competing phases.", "r²SCAN can give a metal moments that are too large, or that the real one lacks, and can choose the wrong order."], "values": {"log_moment_slope_with_log_volume": 1.98, "hydrostatic_bulk_modulus_GPa": 75.8}, "structure": {"cell": {"a": 3.803, "b": 9.677, "c": 7.44}, "sites": [["Y", "4c", 0, 0.0608, 0.25], ["Co", "4c", 0, 0.7805, 0.25], ["Zn", "8f", 0, 0.3447, 0.0517]], "relaxed_in": "r²SCAN", "starting_structure": "a calculated one from the Alexandria database"}, "ground_state": {"method": "r²SCAN", "program": "dft", "energy_above_hull_meV_per_atom": 118, "magnetic_order": "antiferromagnetic"}, "notes_on_the_results": {"notes": ["With 2% less and more volume (steps of 0.02 in ln V), and the shape and atoms relaxed, in the same magnetic order, the pressure changes by +1.58 and −1.45 GPa, which is a bulk modulus of 75.8 GPa. Each 1% of volume changes a by 0.19%, b by 0.54% and c by 0.26%.", "The integral of the spin density's size, which is 0.43 μB per atom, changes by −4.05% when squeezed and by +3.87% when stretched, so d ln m/d ln V is 1.98."]}, "run_times": {"this_property": ["r²SCAN relaxation in a fixed cell, 6 runs (16 atoms, 320 k-points, spin-polarised): from 27 s to 92 s (both of those: 4 steps) on 16 vCPUs, summing to 5.2 min."]}}